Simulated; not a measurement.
{"formula": "Na3Ba2SrAs2P", "space_group": "Amm2", "property": "orbital make-up of the electronic states", "method": {"name": "r²SCAN+rVV10, with Löwdin's projections of the states", "program": "our DFT code", "known_error": "In our tests on 61 crystals, our DFT code and VASP agreed within 0.05 eV on a centre and 1 point on a share nine times in ten, but another choice of orbitals often changes a share by 10 to 60% of itself, and typically moves a centre by 0.1 eV, or by 0.3 for an early metal's d and 0.7 for a metal's p."}, "notes": ["Our DFT code projects the states on free atoms' orbitals, made orthogonal by Löwdin's method, and our own script averages over energy, so counts and shares are approximate.", "A shell's centre is the mean energy of the middle 80% of its filled states, over all its element's atoms, and its marks are the means around their 10% and 90% points. Its count includes its share of the bonds, so a formally empty shell has one too.", "Energies are from the valence-band top, and states are counted down to −17 eV. A shell may have gaps between its marks, so its centre is a mean and needn't be a level. Weight in a distant band can pull a mark far out, and the centre too.", "The shares of the highest filled and the lowest empty state are means over any states that are degenerate with them. Those within 0.3 eV can differ, since a flatter band nearby can outweigh that state.", "The rest of the states lies in shells that aren't named, such as most elements' outer s, or in no orbital, as between the atoms. Most metals' empty p shells aren't projected on, so their neighbours' counts and shares take in part of that weight.", "The empty d shells of Ba and Sr are projected on for the shares, and not for the counts.", "The d shells of Ba and Sr are wide enough to take in part of the neighbours' states, so their weight in the filled states can be too high.", "These states are calculated without spin–orbit coupling, which would split Ba 5p.", "The remaining notes are on the crystal's structure and ground state.", "The gap in r²SCAN+rVV10 is typically 20 to 30% too narrow, by our tests."], "structure": {"cell": {"a": 4.671, "b": 13.651, "c": 7.976}, "sites": [["Na", "2a", 0, 0, 0], ["Na", "4d", 0, 0.1179, 0.3615], ["Ba", "4e", 0.5, 0.2055, 0.0332], ["Sr", "2b", 0.5, 0, 0.6463], ["As", "4d", 0, 0.1613, 0.7368], ["P", "2b", 0.5, 0, 0.2482]], "relaxed_in": "r²SCAN+rVV10", "starting_structure": "a calculated one from the Open Quantum Materials Database"}, "values": {"filled_shells": {"Ba 5p": {"electrons_per_atom": 6.0, "centre_eV": -13.2, "lower_mark_eV": -13.4, "upper_mark_eV": -12.7}, "As 4s": {"electrons_per_atom": 1.8, "centre_eV": -9.0, "lower_mark_eV": -9.4, "upper_mark_eV": -8.8}, "As 4p": {"electrons_per_atom": 4.9, "centre_eV": -0.99, "lower_mark_eV": -2.0, "upper_mark_eV": -0.4}, "P 3p": {"electrons_per_atom": 4.8, "centre_eV": -1.23, "lower_mark_eV": -2.1, "upper_mark_eV": -0.7}}, "shares_within_0.3_eV_of_the_valence_band_top_percent": {"As 4p": 79, "Ba 5d": 8, "Sr 4d": 5, "P 3p": 3, "the rest": 5}, "shares_within_0.3_eV_of_the_conduction_band_bottom_percent": {"Ba 5d": 67, "Sr 4d": 17, "As 4p": 2, "P 3p": 1, "As 4s": 1, "the rest": 11}, "shares_of_the_highest_filled_state_percent": {"As 4p": 89, "Ba 5d": 4, "Sr 4d": 2, "the rest": 4}, "shares_of_the_lowest_empty_state_percent": {"Ba 5d": 59, "Sr 4d": 17, "As 4s": 2, "the rest": 21}}, "ground_state": {"method": "r²SCAN+rVV10", "program": "our DFT code", "energy_above_hull_meV_per_atom": 9, "magnetic_order": "none"}, "notes_on_the_results": {"notes": ["The highest energy at which Ba 5p holds most of the states is −12.89 eV, and the next band begins 3.45 eV above that."]}, "run_times": {"this_property": ["Our DFT code, r²SCAN+rVV10 single point with density of states, 2 runs (9 atoms, 96 k-points, 768-point k-mesh for the density of states): 27 to 44 s each on 16 vCPUs.", "Of these, the runs added for the analysis of the shells (methods run: r²SCAN+rVV10) used 7.2 vCPU-minutes.", "Of these, the runs added for the analysis of the band edges (methods run: r²SCAN+rVV10) used 12 vCPU-minutes.", "A calculation may also rest on runs that weren't added for it."]}}